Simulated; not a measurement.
{"formula": "Zn7GaAl4", "space_group": "P-3m1", "property": "plasma frequency and Fermi velocity", "method": {"name": "r²SCAN", "program": "The DFT code and BoltzTraP2 26.3.1", "known_error": "In our tests on 28 metals, its plasma frequencies missed the measured ones by 13% in the median and were mostly too high, most of all in the magnets Fe and FeSn, at 1.7 and 2.6 times the measured."}, "notes": ["BoltzTraP2 interpolated the bands from 6389 irreducible k-points. The sums over the Fermi surface are at 300 K, without spin–orbit coupling. The plasma frequency is Drude's, unscreened. All electrons are taken to have one mean free path λ, which isn't calculated. Correlations that make electrons heavier are left out."], "values": {"plasma_frequency_eV": 9.53, "rms_fermi_velocity_1e5_m_per_s": 13.7, "resistivity_times_mean_free_path_1e-16_ohm_m2": 7.87, "lowest_plasma_frequency_eV": 9.16, "highest_plasma_frequency_eV": 9.7, "resistivity_times_mean_free_path_along_best_axis_1e-16_ohm_m2": 7.47, "resistivity_times_mean_free_path_along_worst_axis_1e-16_ohm_m2": 8.8}, "structure": {"cell": {"a": 2.837, "c": 26.176}, "sites": [["Zn", "1a", 0, 0, 0], ["Zn", "2c", 0, 0, 0.2473], ["Zn", "2d", "1/3", "2/3", 0.1667], ["Zn", "2d", "1/3", "2/3", 0.4144], ["Ga", "1b", 0, 0, 0.5], ["Al", "2d", "1/3", "2/3", 0.669], ["Al", "2d", "1/3", "2/3", 0.9167]], "relaxed_in": "r²SCAN", "starting_structure": "a calculated one from the Alexandria database"}, "ground_state": {"method": "r²SCAN", "program": "dft", "energy_above_hull_meV_per_atom": 37, "magnetic_order": "none"}, "notes_on_the_results": {"notes": ["The plasma frequency is 9.70 eV in the ab plane and 9.16 along c, with a root mean square of 9.53. On their own k-mesh, these sums have 0.28 states per eV and atom at the Fermi level.", "The resistivity times λ is 7.47 × 10⁻¹⁶ Ω m² in the ab plane and 8.80 along c, with a harmonic mean of 7.87."]}, "run_times": {"this_property": ["r²SCAN single point with band energies, 23 runs (12 atoms, 392 k-points): from 8 s (bands at 60 k-points) to 24 s (bands at 320 k-points) on 16 vCPUs (AMD EPYC), summing to 6.8 min.", "BoltzTraP2, band interpolation and Boltzmann transport, 5 runs (12 atoms, 12 bands): from 15 s (122 irreducible k-points) to 47 s (2,519 irreducible k-points) on 4 vCPUs (AMD EPYC), summing to 1.9 min.", "BoltzTraP2, band interpolation and Boltzmann transport (12 atoms, 12 bands, 6,389 irreducible k-points): 3.2 min on 32 vCPUs (AMD EPYC).", "Together these used 3.6 vCPU-hours."]}}